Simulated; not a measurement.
{"formula": "Ba2RhH5", "space_group": "I4mm", "property": "Bader charges", "method": {"name": "r²SCAN, with Bader's analysis of the density", "program": "our DFT code", "known_error": "In our tests on over 100 crystals, our DFT code's and VASP's mean charges of an element differed by 0.01 e in the median, and by about 0.3 e at most, in perchlorates, where our DFT code's match a calculation with all the electrons."}, "notes": ["Sites are numbered by element in the order of the structure's list, and are given only where an element's atoms differ by 0.05 e or more.", "A Bader charge is not an oxidation state: in a salt it's usually smaller, and in an alloy it also counts how the atoms share the space.", "Our own script averages the atoms' charges, and gives any maximum of the density on a bond between two like atoms of a non-metal or metalloid to those atoms."], "values": {"mean_charges_e": {"Ba": 1.4, "Rh": -0.39, "H": -0.48}, "charges_of_unlike_sites_e": {"H1": -0.55, "H2": -0.46}, "mean_basin_volumes_Å3": {"Ba": 27.9, "Rh": 23.7, "H": 10.0}}, "structure": {"cell": {"a": 5.635, "c": 8.169}, "sites": [["Ba", "4b", 0, 0.5, 0], ["Rh", "2a", 0, 0, 0.2416], ["H", "2a", 0, 0, 0.017], ["H", "8c", 0.2108, 0.2108, 0.2524]], "relaxed_in": "r²SCAN", "starting_structure": "a calculated one, made by putting other elements into a structure from the Materials Project or the Crystallography Open Database and relaxing it with the learned potential PET-OMat"}, "ground_state": {"method": "r²SCAN", "program": "our DFT code", "energy_above_hull_meV_per_atom": 0, "magnetic_order": "none"}, "notes_on_the_results": {"notes": ["The remaining notes are on the crystal's structure and ground state.", "At its size, the gap in r²SCAN is typically 20 to 40% too narrow, by our tests, and can be under half the real one."]}, "run_times": {"this_property": ["Our DFT code, r²SCAN single point with Bader charges (8 atoms, 7×7×7 k-mesh): 12 s on 4 vCPUs (Intel Xeon)."]}}